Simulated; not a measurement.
{"material": "amorphous SiO₂/largely crystalline HfO₂ with an oxide layer of 50% Mg and 50% Rb", "family": "dipole layers between amorphous silica and largely crystalline hafnia", "design": {"dopant": "Rb", "codopant": "Mg", "share": 50}, "added_cations_1e14_per_cm2": {"Mg": 3.63, "Rb": 3.63}, "method": "Learned potentials made this structure. NEP89 quenched the two films, and PET-MAD relaxed them, and then, with every mass set to 25 u, melted the middle of the stack at 5000 K, held it at 3200 K for 4.5 ps, cooled it to 1400 K in 9 ps and then to 100 K, and relaxed it. r²SCAN at 500 eV (PAW, Γ point, dipole correction) then relaxed it for up to 12 steps, towards 0.12 eV/Å. Atoms tagged 0 stayed where the potentials put them, and those tagged 2 moved as one body. The undoped stacks' and crystalline oxides' values were calculated beforehand in the DFT code, with the same PAW files. A threshold shift is the vacuum step of a blank, which is the same stack with a layer of HfO₂, less this stack's.", "check_against_measurements": "This method missed its check: for six elements, differences between mean shifts were 0.32 V off, where 0.25 was allowed and predicting no change gives 0.44. That supports a large change's direction, and not its size. The other quantities are unchecked. No measured shift was compared for Rb.", "limits": "There is no silicon channel, gate metal or fixed charge, and the layer was put at the interface by hand. The potentials have no explicit long-range electrostatics. PET-MAD's energies favour large dipoles more than r²SCAN's do, so it probably exaggerates differences between layers. The slab's free faces can set its gap. The melt's height is fixed by an assumed volume for each oxide, which the added thickness mostly repeats.", "note": "This is one small glass. Its step scatters from glass to glass by 0.6 to 1.2 V, depending on the layer, so only the mean of many is a prediction. A state's shares are as the DFT code divides it among the atoms, and another division would give other shares.", "zero_of_the_shifts": "The blank only adds HfO₂ to HfO₂, which should shift nothing, yet its vacuum step lies 0.26 ± 0.05 V from that of the stack with no layer, for an unknown cause. So the zero of these shifts is unsure by about that much, and those from the blank were mostly more negative than the measured ones.", "threshold_shift_of_all_cells_V": {"mean": -1.329, "standard_error": 0.092, "cells": 126, "mean_from_the_stack_with_no_layer": -1.071}, "r2SCAN": {"vacuum_step_hafnia_less_silica_eV": -0.656, "slab_gap_eV": 4.107, "highest_filled_state_shares": {"O": 0.9, "Si": 0.0, "Hf": 0.05, "Mg": 0.02, "Rb": 0.03}, "lowest_empty_state_shares": {"O": 0.6, "Si": 0.28, "Hf": 0.02, "Mg": 0.04, "Rb": 0.06}, "threshold_shift_V": -0.37, "largest_force_left_eV_per_angstrom": 0.05, "dopants": {"Mg": {"effective_coordination_number": 3.68, "oxygen_bond_angstrom": 1.937, "share_of_its_oxygens_on_Si": 0.45, "share_of_its_oxygens_on_Hf": 0.64}, "Rb": {"effective_coordination_number": 5.22, "oxygen_bond_angstrom": 2.886, "share_of_its_oxygens_on_Si": 0.58, "share_of_its_oxygens_on_Hf": 0.53}}, "Si_O_Si_bridges": 44, "oxygens_on_one_Si": 8, "O_O_bonds": 0}, "structure_from_the_learned_potentials": {"cell_angstrom": [10.5, 10.5, 29.0], "elements": "O Si O Si O O O O O O Si O Si O O O O Si O Si O O O Si O O Si O O O O Si Si Si O O Si O Si O O O O O O O Si Si Si O Si O Si Si O Si O O O O Si O Si Si O O O O O O Si O O Hf O O O O O O O Hf O O Hf O O Hf Hf Hf Hf O O O O O Hf O O O O O Hf O Hf Hf Hf O Hf O Hf Hf O O O Hf O Hf Hf O O O O Hf O O O O O O Hf O O Hf O O Hf O O Hf Hf O O O Mg Mg Mg Rb O O O O Rb Rb Mg O Rb O", "tags": "10001100010110110101101110011001111100011100111000100111100001000000010011211212221112221112221121211221212112211211211221221222211222112112221111111111111111", "positions_angstrom": [[2.758, 5.7, 11.792], [8.499, 0.38, 6.69], [6.005, 5.307, 8.282], [9.253, 5.872, 7.225], [8.315, 2.671, 11.673], [6.284, 3.478, 10.54], [2.183, 1.842, 8.47], [8.112, 10.235, 8.133], [0.698, 2.908, 6.55], [6.072, 9.344, 9.919], [9.8, 2.844, 7.397], [10.047, 6.731, 11.283], [1.006, 1.712, 9.544], [5.594, 0.103, 7.663], [1.227, 4.322, 16.185], [9.631, 0.625, 11.241], [1.512, 9.627, 8.139], [6.889, 9.064, 11.325], [10.091, 1.973, 8.734], [8.814, 6.692, 10.198], [4.213, 4.766, 9.778], [7.318, 10.379, 5.678], [7.177, 1.172, 9.766], [3.83, 6.164, 10.589], [7.38, 10.489, 11.957], [7.854, 5.862, 6.392], [1.434, 7.113, 6.375], [0.87, 2.632, 10.901], [3.165, 7.574, 9.92], [1.994, 0.681, 6.11], [9.397, 4.352, 7.763], [2.792, 4.824, 15.995], [0.601, 1.139, 11.72], [2.562, 6.456, 13.23], [9.516, 5.978, 13.984], [5.921, 8.669, 12.539], [5.011, 2.874, 6.475], [5.503, 6.865, 6.174], [4.252, 7.87, 6.182], [7.883, 7.904, 10.768], [3.779, 7.508, 13.408], [1.431, 0.391, 10.461], [9.069, 6.907, 8.488], [4.816, 9.271, 5.466], [1.09, 1.153, 13.188], [5.177, 6.46, 11.519], [7.503, 4.076, 11.47], [2.5, 8.381, 8.531], [2.096, 2.129, 6.866], [8.59, 2.023, 6.667], [5.331, 7.233, 12.972], [5.71, 4.23, 5.894], [5.738, 3.947, 9.158], [10.074, 7.114, 12.909], [8.162, 5.21, 10.472], [8.124, 1.166, 11.099], [1.183, 7.249, 13.272], [1.685, 7.072, 7.995], [0.053, 6.23, 6.257], [9.991, 10.393, 6.384], [1.025, 9.971, 6.609], [6.957, 4.526, 12.856], [6.66, 10.376, 8.845], [6.28, 5.552, 6.681], [3.852, 8.416, 7.649], [5.303, 1.534, 5.593], [3.381, 3.003, 6.441], [5.571, 2.79, 8.019], [1.128, 8.597, 5.78], [2.705, 5.466, 14.497], [5.718, 0.02, 6.04], [2.946, 6.941, 5.69], [9.803, 5.544, 17.779], [8.059, 9.368, 18.138], [6.307, 9.259, 21.714], [2.72, 3.164, 18.133], [2.49, 8.288, 18.27], [6.305, 4.012, 21.715], [4.631, 2.629, 19.576], [8.058, 3.686, 23.526], [8.057, 8.938, 23.527], [4.555, 5.127, 22.009], [6.314, 8.054, 17.791], [1.046, 0.151, 19.806], [9.741, 1.54, 19.419], [9.806, 9.26, 21.71], [1.064, 1.244, 23.474], [8.056, 10.375, 22.0], [0.945, 4.09, 18.32], [2.803, 1.55, 19.428], [7.982, 4.1, 17.937], [9.809, 1.286, 21.519], [4.558, 1.244, 23.473], [2.803, 4.013, 21.716], [4.502, 5.324, 19.769], [9.839, 2.988, 17.86], [4.558, 10.374, 22.001], [4.503, 0.14, 19.865], [1.054, 3.684, 23.534], [9.661, 0.295, 17.84], [4.69, 9.282, 16.119], [6.306, 6.536, 21.524], [2.806, 7.79, 23.105], [8.067, 5.35, 19.785], [2.806, 2.537, 23.101], [4.674, 3.998, 18.041], [9.807, 2.54, 23.102], [6.325, 2.823, 17.678], [1.026, 9.668, 17.826], [1.052, 8.937, 23.528], [1.056, 5.125, 22.008], [9.642, 6.711, 19.423], [6.326, 0.09, 17.977], [2.809, 1.29, 21.513], [8.079, 0.131, 19.896], [2.981, 6.69, 19.336], [4.552, 3.684, 23.529], [6.298, 6.745, 19.345], [4.491, 9.399, 18.057], [9.809, 4.009, 21.714], [8.049, 1.247, 23.471], [1.099, 5.659, 19.748], [1.062, 6.497, 23.477], [1.055, 10.376, 22.0], [9.39, 8.496, 13.262], [2.811, 6.54, 21.521], [2.805, 9.265, 21.719], [9.806, 6.536, 21.524], [8.058, 6.496, 23.479], [0.696, 9.579, 15.922], [6.326, 1.494, 19.4], [6.304, 1.287, 21.515], [4.558, 8.934, 23.527], [6.307, 7.788, 23.106], [0.963, 2.699, 19.792], [6.283, 5.354, 17.87], [9.807, 7.792, 23.103], [4.086, 3.869, 16.022], [10.095, 8.292, 18.341], [6.304, 2.539, 23.099], [8.058, 5.126, 22.006], [4.556, 6.494, 23.483], [2.842, 0.332, 17.802], [8.014, 2.666, 19.54], [7.578, 5.384, 14.382], [9.596, 9.052, 15.044], [6.27, 8.195, 15.807], [10.185, 1.853, 15.358], [6.174, 6.805, 14.292], [8.247, 4.364, 15.926], [7.986, 7.889, 19.623], [8.025, 9.101, 16.104], [2.776, 9.86, 14.288], [3.45, 3.029, 12.052], [9.998, 5.248, 15.77], [3.023, 5.663, 17.457], [6.094, 1.299, 15.434], [4.59, 7.872, 19.582]]}, "structure_after_r2SCAN": {"cell_angstrom": [10.5, 10.5, 29.0], "elements": "O Si O Si O O O O O O Si O Si O O O O Si O Si O O O Si O O Si O O O O Si Si Si O O Si O Si O O O O O O O Si Si Si O Si O Si Si O Si O O O O Si O Si Si O O O O O O Si O O Hf O O O O O O O Hf O O Hf O O Hf Hf Hf Hf O O O O O Hf O O O O O Hf O Hf Hf Hf O Hf O Hf Hf O O O Hf O Hf Hf O O O O Hf O O O O O O Hf O O Hf O O Hf O O Hf Hf O O O Mg Mg Mg Rb O O O O Rb Rb Mg O Rb O", "tags": "10001100010110110101101110011001111100011100111000100111100001000000010011211212221112221112221121211221212112211211211221221222211222112112221111111111111111", "positions_angstrom": [[2.627, 5.665, 11.622], [8.499, 0.38, 6.69], [6.005, 5.307, 8.282], [9.253, 5.872, 7.225], [8.241, 2.646, 11.735], [6.245, 3.389, 10.51], [2.183, 1.842, 8.47], [8.112, 10.235, 8.133], [0.698, 2.908, 6.55], [6.048, 9.344, 9.899], [9.8, 2.844, 7.397], [9.994, 6.658, 11.179], [1.01, 1.745, 9.544], [5.594, 0.103, 7.663], [1.016, 4.171, 15.904], [9.634, 0.67, 11.384], [1.512, 9.627, 8.139], [6.845, 9.013, 11.304], [10.091, 1.973, 8.734], [8.739, 6.634, 10.15], [4.189, 4.729, 9.707], [7.318, 10.379, 5.678], [7.205, 1.144, 9.789], [3.759, 6.12, 10.495], [7.36, 10.424, 11.954], [7.854, 5.862, 6.392], [1.434, 7.113, 6.375], [0.857, 2.707, 10.864], [3.144, 7.59, 9.9], [1.994, 0.681, 6.11], [9.397, 4.352, 7.763], [2.58, 4.654, 15.737], [0.615, 1.257, 11.735], [2.412, 6.403, 13.062], [9.322, 5.941, 13.833], [5.807, 8.636, 12.469], [5.011, 2.874, 6.475], [5.503, 6.865, 6.174], [4.252, 7.87, 6.182], [7.779, 7.816, 10.725], [3.622, 7.46, 13.251], [1.392, 0.441, 10.483], [9.069, 6.907, 8.488], [4.816, 9.271, 5.466], [1.162, 1.35, 13.179], [5.094, 6.415, 11.423], [7.416, 4.03, 11.454], [2.5, 8.381, 8.531], [2.096, 2.129, 6.866], [8.59, 2.023, 6.667], [5.182, 7.198, 12.857], [5.71, 4.23, 5.894], [5.738, 3.947, 9.158], [9.945, 7.059, 12.786], [8.081, 5.15, 10.437], [8.114, 1.134, 11.146], [1.041, 7.195, 13.179], [1.685, 7.072, 7.995], [0.053, 6.23, 6.257], [9.991, 10.393, 6.384], [1.025, 9.971, 6.609], [6.742, 4.48, 12.779], [6.66, 10.376, 8.845], [6.28, 5.552, 6.681], [3.852, 8.416, 7.649], [5.303, 1.534, 5.593], [3.381, 3.003, 6.441], [5.571, 2.79, 8.019], [1.128, 8.597, 5.78], [2.561, 5.334, 14.255], [5.718, 0.02, 6.04], [2.946, 6.941, 5.69], [9.577, 5.385, 17.508], [7.818, 9.217, 17.889], [6.052, 9.106, 21.418], [2.476, 3.013, 17.851], [2.224, 8.116, 17.993], [6.049, 3.859, 21.42], [4.386, 2.479, 19.284], [7.802, 3.533, 23.23], [7.802, 8.784, 23.231], [4.3, 4.973, 21.713], [6.072, 7.906, 17.533], [0.788, -0.002, 19.513], [9.502, 1.385, 19.132], [9.55, 9.107, 21.415], [0.808, 1.091, 23.178], [7.8, 10.222, 21.705], [0.7, 3.926, 18.048], [2.553, 1.402, 19.14], [7.744, 3.938, 17.682], [9.554, 1.132, 21.224], [4.302, 1.091, 23.177], [2.548, 3.86, 21.42], [4.259, 5.169, 19.475], [9.606, 2.822, 17.575], [4.302, 10.221, 21.706], [4.25, -0.007, 19.572], [0.799, 3.531, 23.238], [9.411, 0.142, 17.556], [4.442, 9.184, 15.865], [6.051, 6.383, 21.228], [2.55, 7.637, 22.81], [7.826, 5.197, 19.488], [2.55, 2.384, 22.805], [4.444, 3.838, 17.76], [9.551, 2.386, 22.806], [6.093, 2.664, 17.39], [0.78, 9.514, 17.55], [0.796, 8.784, 23.232], [0.801, 4.972, 21.712], [9.4, 6.557, 19.137], [6.076, -0.06, 17.7], [2.553, 1.137, 21.218], [7.83, -0.017, 19.604], [2.737, 6.531, 19.059], [4.297, 3.531, 23.234], [6.05, 6.584, 19.059], [4.228, 9.25, 17.803], [9.554, 3.856, 21.419], [7.794, 1.094, 23.175], [0.856, 5.501, 19.463], [0.807, 6.344, 23.182], [0.8, 10.223, 21.705], [9.239, 8.446, 13.056], [2.555, 6.387, 21.226], [2.549, 9.111, 21.423], [9.55, 6.383, 21.228], [7.803, 6.343, 23.183], [0.482, 9.459, 15.65], [6.081, 1.343, 19.111], [6.049, 1.134, 21.219], [4.302, 8.781, 23.231], [6.052, 7.635, 22.81], [0.718, 2.552, 19.521], [6.047, 5.197, 17.578], [9.551, 7.639, 22.807], [3.853, 3.666, 15.734], [9.837, 8.135, 18.046], [6.049, 2.386, 22.803], [7.803, 4.973, 21.71], [4.301, 6.34, 23.187], [2.588, 0.177, 17.528], [7.773, 2.515, 19.263], [7.373, 5.34, 14.282], [9.36, 8.92, 14.862], [6.027, 8.127, 15.591], [9.794, 1.696, 15.072], [5.986, 6.732, 14.171], [8.058, 4.187, 15.681], [7.741, 7.727, 19.352], [7.766, 9.011, 15.848], [2.568, 9.798, 14.087], [3.486, 3.092, 12.333], [9.802, 5.076, 15.535], [2.831, 5.51, 17.165], [5.836, 1.132, 15.149], [4.339, 7.714, 19.295]]}, "run_times": ["melt and quench of 2 cells with the learned potential PET-MAD, 64 runs (158 atoms): 4,064 to 5,571 s each on 4 vCPUs (AMD EPYC).", "r²SCAN relaxation, 126 runs (158 atoms): 115 to 1,168 s each on 16 vCPUs (AMD EPYC, Intel Xeon).", "HSE06 single point, 4 runs (158 atoms): 514 to 966 s each on 16 vCPUs (AMD EPYC, Intel Xeon)."]}